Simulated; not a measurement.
{"subject": "A step of wet etching: the Si–Ge bond of SiH₂(GeH₃)–GeH₃, attacked in water by HO₂⁻, keeping its O–O bond, with 3 further water molecules", "context": "The cluster is a free molecule that stands for one site of SiGe, with no lattice to hold it. The etchant is met in the SC-1 clean. Clusters and etchants are crossed systematically, so this needn't be a workable etch, and one step's rate isn't a film's etch rate.", "cluster_smiles": "[GeH3][SiH2:1][GeH3:2]", "etchant_smiles": "[O-:3]O", "numbered_atoms": "1 is the centre, 2 leaves it, and 3 or an atom like it attacks. Protons on N, O, S and halogens are free to move, so the names are of the starting forms.", "total_charge": -1, "method": {"search": "A learned potential (OrbMol-v2), with a correction for the solvent that we fitted to DFT, searched at random for the complexes, intermediates and saddles, with protons passing directly or by way of the other molecules. It kept only paths on which the named etchant breaks the named bond, though a water may bind the centre too, and which leave the cluster's other bonds whole. So an attack by another of the molecules, on another bond or on a capping group may be faster. Most of that search ran on a quicker network that we taught to copy the potential, which then refined the lowest. All structures are closed shells, so no path by way of radicals, or of the solid's own electrons and holes, was searched.", "structures_and_vibrations": "B3LYP-D4 in PySCF, in a C-PCM continuum of water with SMD's radii (but at least 2 Å for metals), then converged the lowest candidates, followed each saddle downhill to both its ends by relaxations in short steps, and gave the vibrations, by differences of its forces. Its basis is def2-SVP on H to F, and def2-TZVP on heavier atoms without the main groups' f functions, with diffuse functions on N, chalcogens and halogens. Every structure, vibration and energy here is from DFT or beyond. ", "energies": "Final energies are single points by PySCF, in the def2-TZVPD basis with density fitting, in SMD's continuum of water at 25 °C, with SMD18's radii for Br and I and at least 2 Å for each metal. Elements past Kr have def2's scalar-relativistic core potentials, and there is no other relativity, no spin–orbit coupling and no counterpoise correction. The second continuum is C-PCM, with 1.2 times the van der Waals radii (1.32 Å for H, and at least 2.4 Å for metals) and no surface tensions. The values in a vacuum are on the same structures. There most ions with two or more negative charges don't bind their last electrons, which only the basis holds in. CCSD(T) is a composite estimate of its basis limit in a vacuum, with ωB97M-V's solvation energy added: Hartree–Fock in quadruple zeta, MP2's correlation extrapolated from triple and quadruple zeta (both by PySCF), and Psi4's DLPNO-CCSD(T) less its local MP2 in triple zeta, with its normal cut-offs, but for a tight one on pairs and looser ones on triples. The bases are jun-cc-pV(n+d)Z for H, B to F and Al to Cl, cc-pwCVnZ for the d block, and aug-cc-pwCVnZ less its highest diffuse shell for the heavier p block, with core potentials from Cu on. The d block's outer cores and the heavier p block's d shells are correlated, and other cores are frozen. On 14 small reactions of ours, the local approximation was 0.014 eV (0.6% of their mean size) from canonical CCSD(T) on average, and at most 0.04 eV (3%), and bound every complex a little too weakly.", "charges_and_bond_orders": "Charges, Wiberg's bond orders (both in intrinsic atomic orbitals) and frontier levels are ωB97M-V's in SMD. Atoms are numbered by their lines in that point's own structure, and angles are in degrees.", "free_energies": "A free energy adds to each method's energy the zero-point and thermal terms of a rigid rotor and harmonic oscillator, with Grimme's free-rotor entropy for soft modes, at 1 mol/L. Each state is the lowest arrangement that was found for it, with no symmetry number or entropy of conformers, so values are for one bond. Changes of conformer and of hydrogen bonds, the moves of protons away from an intermediate's centre or within the reactants' and products' complexes, and a metal's uptake of water are all taken to be fast.", "barriers_and_rates": "The barrier is the largest rise in free energy along the path, from the separate reactants, their complex, or any intermediate that is reached before that rise's top. B3LYP-D4, with estimated thermal terms, judges which minima off the path are so reached. But where such a minimum seemed deep enough to raise the barrier, and its way in lay within about 30 kJ/mol of that top, ωB97M-V at 25 °C settles it for all methods. Every method's barrier is along the path that is lowest by ωB97M-V, which needn't be its own lowest. Rates are Eyring's, with no tunnelling or recrossing. The continuum is that of pure water at 25 °C at every temperature, which is a rough stand-in for a hot or concentrated bath, and its own entropy is counted in the energy. Bringing molecules together costs a gas's entropy here, so a barrier from the separate reactants probably grows too fast with temperature, by roughly 15 kJ/mol in 100 K, and these rates give no reliable activation energy."}, "known_errors": "These calculations missed their check against measurements, in every method. On 31 measured rates of molecules in water, ωB97M-V's barriers are 13 kJ/mol (17%) off on average, which is over a hundredfold in rate. It orders 49 of 53 clearly different pairs of molecules' rates rightly, but its differences are about as far off as the measured ones are large. Against 19 etch rates of Si, Ge and their compounds, each taken as one site's barrier, it's 27 kJ/mol (30%) off, and orders only 16 of 21 clear pairs rightly, so it doesn't predict selectivities. Its 22 activation energies are 30 kJ/mol (51%) too low on average. No molecule tested an oxidation, fluoride's attack on Si, or any bond of Si or Ge but Si–O, and nothing tested HfO₂, ZrO₂, a low-k film or any III–V compound but AlN. For bonds of Ge, ωB97M-V rightly makes SiGe slower than Si in TMAH, but with a barrier 40 kJ/mol (46%) too high. That of Ge in H₂O₂ is 57 (83%) too high, which wrongly makes it slower than Si there, though it really etches far faster. In our own tests, three new searches in place of the one, with an earlier and less thorough way of following them up, moved 102 barriers by 4 kJ/mol (6%) on average, 13 of them by over 10, and by at most 26. Converging and vibrating the structures again in a triple-zeta basis on every atom moved 21 smaller cases' barriers by 1.2 kJ/mol (1.4%) on average, and by at most 4. The forces leave out the grid's response. Adding it, on a finer grid, moved 34 structures' free energies by 0.3 kJ/mol on average (0.4% of a typical barrier), and by at most 3.", "separate_reactants": {"about": "The zero of every level is the cluster alone at 1 mol/L, and the etchant together with its waters at 1 mol/L, each in the continuum. The etchant's waters are arranged as in a further search, for forms with fewer hydrogen bonds, whose softer vibrations lower the free energy. ", "cluster": {"centre": "Si2", "centre's_charge": 0.28, "centre's_neighbours": [{"atoms": "Si2–Ge3", "group": "GeH₃, which leaves", "length_ang": 2.39, "bond_order": 1.0, "charge": 0.23}, {"atoms": "Si2–Ge1", "group": "GeH₃", "length_ang": 2.391, "bond_order": 1.0, "charge": 0.23, "angle_from_the_leaving_atom": 111}, {"atoms": "Si2–H7", "group": "H", "length_ang": 1.488, "bond_order": 0.96, "charge": -0.12, "angle_from_the_leaving_atom": 110}, {"atoms": "Si2–H8", "group": "H", "length_ang": 1.488, "bond_order": 0.96, "charge": -0.12, "angle_from_the_leaving_atom": 109}], "highest_filled_eV": -9.557, "lowest_empty_eV": 1.316}, "etchant_with_its_waters": {"molecules": "HO₂⁻ + 3 H₂O", "highest_filled_eV": -8.871, "imaginary_modes_counted_as_real_per_cm": ["54i"]}}, "mechanism": "associative: the centre takes a new group, and the bond breaks afterwards", "lowest_path_found": [{"point": "the reactants' complex", "molecules": "Ge₂SiH₈ + HO₂⁻ + 3 H₂O", "free_energy_at_25_C_kJ_per_mol": {"ωB97M-V": 33.2, "PBE0-D3(BJ)": 35.3, "r²SCAN-D4": 33.3, "LC-ωPBE-D3(BJ)": 35.1, "ωB97M-V in C-PCM": 42.8}, "energy_without_thermal_terms_by_ωB97M-V_kJ_per_mol": -26.6, "centre": "Si2", "centre's_charge": 0.28, "centre's_neighbours": [{"atoms": "Si2–Ge3", "group": "GeH₃, which leaves", "length_ang": 2.392, "bond_order": 1.0, "charge": 0.23}, {"atoms": "Si2–Ge1", "group": "GeH₃", "length_ang": 2.39, "bond_order": 1.0, "charge": 0.23, "angle_from_the_leaving_atom": 114}, {"atoms": "Si2–H12", "group": "H", "length_ang": 1.49, "bond_order": 0.96, "charge": -0.12, "angle_from_the_leaving_atom": 108}, {"atoms": "Si2–H13", "group": "H", "length_ang": 1.488, "bond_order": 0.96, "charge": -0.12, "angle_from_the_leaving_atom": 110}]}, {"point": "saddle 1", "what": "Between the two ends of its descents, Si2–O4 forms.", "unstable_mode_per_cm": "80i", "that_mode_mostly_changes": ["Si2–O4"], "free_energy_at_25_C_kJ_per_mol": {"ωB97M-V": 43.5, "PBE0-D3(BJ)": 47.6, "r²SCAN-D4": 42.7, "LC-ωPBE-D3(BJ)": 51.5, "ωB97M-V in C-PCM": 38.6}, "energy_without_thermal_terms_by_ωB97M-V_kJ_per_mol": -28.4, "centre": "Si2", "centre's_charge": 0.37, "centre's_neighbours": [{"atoms": "Si2–Ge3", "group": "GeH₃, which leaves", "length_ang": 2.395, "bond_order": 0.97, "charge": 0.2}, {"atoms": "Si2–Ge1", "group": "GeH₃", "length_ang": 2.389, "bond_order": 0.98, "charge": 0.21, "angle_from_the_leaving_atom": 115}, {"atoms": "Si2–O4", "group": "O(O)", "length_ang": 2.286, "bond_order": 0.17, "charge": -0.53, "hydrogen_bonds_accepted": 2, "angle_from_the_leaving_atom": 81}, {"atoms": "Si2–H12", "group": "H", "length_ang": 1.486, "bond_order": 0.94, "charge": -0.14, "angle_from_the_leaving_atom": 120}, {"atoms": "Si2–H13", "group": "H", "length_ang": 1.526, "bond_order": 0.85, "charge": -0.22, "angle_from_the_leaving_atom": 98}]}, {"point": "intermediate 1", "what": "an adduct", "molecules": "Ge₂SiH₉O₂⁻ + 3 H₂O", "free_energy_at_25_C_kJ_per_mol": {"ωB97M-V": 30.1, "PBE0-D3(BJ)": 31.7, "r²SCAN-D4": 25.9, "LC-ωPBE-D3(BJ)": 45.9, "ωB97M-V in C-PCM": 16.9}, "energy_without_thermal_terms_by_ωB97M-V_kJ_per_mol": -39.7, "centre": "Si2", "centre's_charge": 0.61, "centre's_neighbours": [{"atoms": "Si2–Ge3", "group": "GeH₃, which leaves", "length_ang": 2.586, "bond_order": 0.69, "charge": -0.04}, {"atoms": "Si2–Ge1", "group": "GeH₃", "length_ang": 2.409, "bond_order": 0.91, "charge": 0.15, "angle_from_the_leaving_atom": 90}, {"atoms": "Si2–O4", "group": "O(O)", "length_ang": 1.847, "bond_order": 0.42, "charge": -0.56, "hydrogen_bonds_accepted": 1, "angle_from_the_leaving_atom": 177}, {"atoms": "Si2–H12", "group": "H", "length_ang": 1.492, "bond_order": 0.89, "charge": -0.18, "angle_from_the_leaving_atom": 88}, {"atoms": "Si2–H13", "group": "H", "length_ang": 1.492, "bond_order": 0.9, "charge": -0.18, "angle_from_the_leaving_atom": 89}]}, {"point": "held point 1", "what": "No lower saddle was found for this part, in which Si2–Ge3 breaks. In its place this is the structure relaxed with Si2–Ge3 held apart, from which DFT falls to the bonded side when it's let go.", "force_left_on_that_bond_eV_per_ang": 0.14, "free_energy_at_25_C_kJ_per_mol": {"ωB97M-V": 48.3, "PBE0-D3(BJ)": 61.1, "r²SCAN-D4": 56.1, "LC-ωPBE-D3(BJ)": 76.4, "ωB97M-V in C-PCM": 37.4}, "energy_without_thermal_terms_by_ωB97M-V_kJ_per_mol": -13.2, "centre": "Si2", "centre's_charge": 0.83, "centre's_neighbours": [{"atoms": "Si2–Ge3", "group": "GeH₃, which leaves", "length_ang": 3.905, "bond_order": 0.09, "charge": -0.44}, {"atoms": "Si2–Ge1", "group": "GeH₃", "length_ang": 2.391, "bond_order": 0.97, "charge": 0.19, "angle_from_the_leaving_atom": 71}, {"atoms": "Si2–O4", "group": "O(O)", "length_ang": 1.712, "bond_order": 0.64, "charge": -0.54, "hydrogen_bonds_accepted": 1, "angle_from_the_leaving_atom": 176}, {"atoms": "Si2–H12", "group": "H", "length_ang": 1.481, "bond_order": 0.92, "charge": -0.16, "angle_from_the_leaving_atom": 76}, {"atoms": "Si2–H13", "group": "H", "length_ang": 1.481, "bond_order": 0.93, "charge": -0.14, "angle_from_the_leaving_atom": 76}], "other_imaginary_modes_counted_as_real_per_cm": ["23i", "18i"]}, {"point": "intermediate 2", "what": "an intermediate with the bond broken and a new group on the centre", "molecules": "GeSiH₆O₂ + GeH₃⁻ + 3 H₂O", "free_energy_at_25_C_kJ_per_mol": {"ωB97M-V": 41.8, "PBE0-D3(BJ)": 51.8, "r²SCAN-D4": 45.0, "LC-ωPBE-D3(BJ)": 69.4, "ωB97M-V in C-PCM": 31.6}, "energy_without_thermal_terms_by_ωB97M-V_kJ_per_mol": -26.4, "centre": "Si2", "centre's_charge": 0.85, "centre's_neighbours": [{"atoms": "Si2–Ge3", "group": "GeH₃, which leaves", "length_ang": 4.23, "bond_order": 0, "charge": -0.4}, {"atoms": "Si2–Ge1", "group": "GeH₃", "length_ang": 2.389, "bond_order": 0.97, "charge": 0.21, "angle_from_the_leaving_atom": 82}, {"atoms": "Si2–O4", "group": "O(O)", "length_ang": 1.698, "bond_order": 0.68, "charge": -0.54, "hydrogen_bonds_accepted": 1, "angle_from_the_leaving_atom": 76}, {"atoms": "Si2–H12", "group": "H", "length_ang": 1.481, "bond_order": 0.92, "charge": -0.16, "angle_from_the_leaving_atom": 54}, {"atoms": "Si2–H13", "group": "H", "length_ang": 1.484, "bond_order": 0.92, "charge": -0.15, "angle_from_the_leaving_atom": 163}]}, {"point": "saddle 2", "what": "Between the two ends of its descents, H17 moves from O5 to Ge3.", "unstable_mode_per_cm": "1296i", "that_mode_mostly_changes": ["O5–H17", "Ge3–H17"], "free_energy_at_25_C_kJ_per_mol": {"ωB97M-V": 50.1, "PBE0-D3(BJ)": 55.9, "r²SCAN-D4": 40.9, "LC-ωPBE-D3(BJ)": 68.6, "ωB97M-V in C-PCM": 38.4}, "energy_without_thermal_terms_by_ωB97M-V_kJ_per_mol": -0.5, "centre": "Si2", "centre's_charge": 0.88, "centre's_neighbours": [{"atoms": "Si2–Ge3", "group": "GeH₄, which leaves", "length_ang": 4.586, "bond_order": 0, "charge": -0.09}, {"atoms": "Si2–Ge1", "group": "GeH₃", "length_ang": 2.388, "bond_order": 0.96, "charge": 0.18, "angle_from_the_leaving_atom": 62}, {"atoms": "Si2–O4", "group": "O(O)", "length_ang": 1.689, "bond_order": 0.69, "charge": -0.56, "hydrogen_bonds_accepted": 2, "angle_from_the_leaving_atom": 50}, {"atoms": "Si2–H12", "group": "H", "length_ang": 1.486, "bond_order": 0.92, "charge": -0.15, "angle_from_the_leaving_atom": 125}, {"atoms": "Si2–H13", "group": "H", "length_ang": 1.485, "bond_order": 0.92, "charge": -0.16, "angle_from_the_leaving_atom": 123}], "other_changing_bonds": [{"atoms": "Ge3–H17", "length_ang": 1.816, "bond_order": 0.58}, {"atoms": "O5–H17", "length_ang": 1.281, "bond_order": 0.36}], "other_imaginary_modes_counted_as_real_per_cm": ["8i"]}, {"point": "the products' complex", "molecules": "GeSiH₇O₃⁻ + GeH₄ + 2 H₂O", "free_energy_at_25_C_kJ_per_mol": {"ωB97M-V": -39.5, "PBE0-D3(BJ)": -15.8, "r²SCAN-D4": -27.8, "LC-ωPBE-D3(BJ)": -27.6, "ωB97M-V in C-PCM": -40.6}, "energy_without_thermal_terms_by_ωB97M-V_kJ_per_mol": -99.3, "centre": "Si2", "centre's_charge": 0.93, "centre's_neighbours": [{"atoms": "Si2–Ge3", "group": "GeH₄, which leaves", "length_ang": 4.133, "bond_order": 0, "charge": 0.39}, {"atoms": "Si2–Ge1", "group": "GeH₃", "length_ang": 2.412, "bond_order": 0.9, "charge": 0.1}, {"atoms": "Si2–O4", "group": "O(O)", "length_ang": 1.881, "bond_order": 0.45, "charge": -0.54, "hydrogen_bonds_accepted": 1}, {"atoms": "Si2–O6", "group": "OH", "length_ang": 1.797, "bond_order": 0.52, "charge": -0.91, "hydrogen_bonds_accepted": 1}, {"atoms": "Si2–H12", "group": "H", "length_ang": 1.497, "bond_order": 0.86, "charge": -0.2}, {"atoms": "Si2–H13", "group": "H", "length_ang": 1.493, "bond_order": 0.89, "charge": -0.2}], "imaginary_modes_counted_as_real_per_cm": ["44i"]}], "barrier": {"at_25_C_kJ_per_mol": {"ωB97M-V": 50.1, "PBE0-D3(BJ)": 61.1, "r²SCAN-D4": 56.1, "LC-ωPBE-D3(BJ)": 76.4, "ωB97M-V in C-PCM": 42.8}, "range_over_the_methods_kJ_per_mol": 33.6, "that_range_as_percent_of_ωB97M-V's_barrier": 67, "by_ωB97M-V_it_runs": "from the separate reactants to saddle 2", "its_parts_by_ωB97M-V_kJ_per_mol": {"energy_in_a_vacuum": -73.4, "the_continuum": 72.9, "zero_point_energy": -4.9, "thermal_enthalpy": -1.8, "minus_T_times_entropy": 57.3}, "the_same_rise_by_the_structures'_B3LYP-D4_kJ_per_mol": 57.0}, "rates": [{"celsius": 25, "barrier_by_ωB97M-V_kJ_per_mol": 50.1, "log10_of_the_rate_per_second_with_1_mol_per_L_of_etchant": {"ωB97M-V": 4.0, "PBE0-D3(BJ)": 2.1, "r²SCAN-D4": 3.0, "LC-ωPBE-D3(BJ)": -0.6, "ωB97M-V in C-PCM": 5.3}, "log10_of_the_dilute_rate_constant_from_the_separate_reactants_by_ωB97M-V_L_per_mol_s": 4.0}, {"celsius": 80, "barrier_by_ωB97M-V_kJ_per_mol": 60.4, "log10_of_the_rate_per_second_with_1_mol_per_L_of_etchant": {"ωB97M-V": 3.9, "PBE0-D3(BJ)": 2.3, "r²SCAN-D4": 3.1, "LC-ωPBE-D3(BJ)": 0.1, "ωB97M-V in C-PCM": 5.1}}], "net_reaction": {"about": "That bond's reaction with the neutral reagent, between separate molecules in the continuum with no explicit water, each at 1 mol/L but for water, which is pure. Against eight measured equilibria, ωB97M-V's net reactions are 28 kJ/mol (109%) too favourable for the four in which HF replaces a borate's OH, and 6 (47%) off on average for the rest.", "smiles": "OO + [GeH3][SiH2][GeH3] >> OO[SiH2][GeH3] + [GeH4]", "free_energy_at_25_C_kJ_per_mol": {"ωB97M-V": -43.4, "PBE0-D3(BJ)": -25.5, "r²SCAN-D4": -40.9, "LC-ωPBE-D3(BJ)": -31.4, "CCSD(T)": -39.7, "ωB97M-V in C-PCM": -46.9}, "energy_without_thermal_terms_by_ωB97M-V_kJ_per_mol": -37.9}, "other_saddles_or_held_points": {"about": "These are the structures' own B3LYP-D4 energies, with no thermal terms, above the reactants' complex. None is on the paths above.", "list": [{"between": ["the products' complex", "an intermediate with the bond broken and a new group on the centre"], "is_a_saddle": true, "energy_kJ_per_mol": 54.8, "changing_bonds_ang": ["Ge–H 1.85", "O–H 1.25"]}]}, "starts_in_the_search": 8926, "series": ["Si–GeH₃, with H or GeH₃ on the centre, in which what changes is the number of GeH₃ groups on the centre", "Si(GeH₃)–GeH₃, with H or OH on the centre, in which what changes is the number of OH groups on the centre", "Si(GeH₃)–GeH₃, with H or F on the centre, in which what changes is the number of F groups on the centre", "MH₂ with two M′H₃ groups, one of which leaves, in which what changes is the elements M and M′", "SiH₂(GeH₃)–GeH₃ with each etchant"], "structures_ang": {"the separate cluster": ["Ge -1.961 -0.333 0.190", "Si 0.163 0.576 0.803", "Ge 1.845 -0.081 -0.761", "H -2.370 0.162 -1.212", "H -1.897 -1.874 0.157", "H -3.062 0.081 1.189", "H 0.534 0.108 2.167", "H 0.075 2.062 0.844", "H 1.973 -1.617 -0.805", "H 3.225 0.506 -0.394", "H 1.476 0.410 -2.177"], "the reactants' complex": ["Ge 0.254 2.122 -1.248", "Si 2.171 0.696 -1.259", "Ge 2.386 -0.680 0.686", "O -1.250 -0.693 0.700", "O -1.239 -1.817 1.636", "O -1.002 1.346 2.347", "O -3.799 -0.391 0.105", "O -0.613 -1.844 -1.586", "H 0.275 3.011 0.015", "H -1.074 1.347 -1.275", "H 0.291 3.060 -2.476", "H 3.375 1.570 -1.337", "H 2.168 -0.158 -2.478", "H 3.865 -1.081 0.884", "H 1.568 -1.982 0.563", "H 1.924 0.067 1.952", "H -0.297 -2.059 1.665", "H -1.080 0.586 1.689", "H -0.554 2.048 1.852", "H -2.826 -0.526 0.331", "H -3.975 -1.023 -0.607", "H -0.838 -1.389 -0.716", "H 0.271 -2.211 -1.443"], "saddle 1": ["Ge -0.713 1.468 -2.365", "Si 0.120 -0.727 -1.925", "Ge 2.057 -0.830 -0.520", "O -0.872 -0.383 0.106", "O -2.316 -0.576 0.067", "O -0.533 1.873 1.420", "O -0.231 -1.975 2.122", "O 0.359 0.348 3.608", "H -2.113 1.717 -1.749", "H 0.223 2.540 -1.757", "H -0.837 1.797 -3.875", "H -0.858 -1.845 -1.926", "H 0.809 -1.009 -3.258", "H 2.251 -2.234 0.104", "H 2.042 0.174 0.653", "H 3.335 -0.535 -1.345", "H -2.624 0.192 -0.447", "H -0.655 1.032 0.877", "H 0.144 2.376 0.945", "H -0.463 -1.406 1.325", "H 0.568 -2.454 1.855", "H 0.207 -0.526 3.183", "H 0.099 0.981 2.901"], "intermediate 1": ["Ge -1.459 -1.193 -1.589", "Si 0.717 -1.110 -0.558", "Ge 1.822 -1.204 -2.894", "O -0.156 -1.050 1.069", "O 0.776 -0.986 2.193", "O -2.221 0.540 1.706", "O 1.407 1.659 2.381", "O -0.932 2.919 1.747", "H -1.637 0.041 -2.509", "H -1.541 -2.427 -2.522", "H -2.718 -1.246 -0.683", "H 1.428 0.180 -0.318", "H 1.468 -2.347 -0.195", "H 3.395 -1.131 -2.828", "H 1.521 -0.073 -3.945", "H 1.625 -2.489 -3.781", "H -1.469 -0.064 1.453", "H -1.491 2.098 1.727", "H -2.875 0.419 1.000", "H 0.996 -0.016 2.247", "H 2.035 1.856 1.669", "H -1.285 3.449 2.478", "H 0.593 2.176 2.151"], "held point 1": ["Ge -0.147 -1.483 1.475", "Si -0.865 0.706 0.833", "Ge -1.032 0.391 4.722", "O -0.685 0.912 -0.858", "O -1.569 -0.018 -1.540", "O 0.165 -1.649 -2.681", "O 2.010 0.018 -3.784", "O 0.914 2.257 -2.664", "H 1.001 -1.418 2.500", "H -1.303 -2.301 2.081", "H 0.380 -2.254 0.242", "H -2.287 0.966 1.152", "H 0.014 1.795 1.313", "H 0.440 0.332 5.363", "H -1.682 1.100 6.011", "H -1.417 -1.090 5.209", "H -0.909 -0.647 -1.972", "H 0.614 -2.132 -1.970", "H 0.871 -1.090 -3.102", "H 1.667 0.880 -3.435", "H 1.928 0.082 -4.748", "H 1.544 2.805 -2.171", "H 0.348 1.837 -1.976"], "intermediate 2": ["Ge -0.616 1.349 2.858", "Si -2.013 0.904 0.972", "Ge 0.588 -2.412 0.607", "O -1.020 1.301 -0.347", "O -1.745 1.044 -1.585", "O -0.549 -1.159 -2.359", "O 1.911 -0.050 -3.033", "O 1.761 0.922 -0.461", "H -1.340 0.880 4.135", "H 0.724 0.605 2.737", "H -0.348 2.863 2.971", "H -2.432 -0.512 0.863", "H -3.218 1.769 0.934", "H 1.842 -1.466 0.974", "H -0.069 -2.270 2.061", "H 1.379 -3.762 0.962", "H -1.303 0.187 -1.902", "H -0.301 -1.623 -1.515", "H 0.313 -0.823 -2.703", "H 1.941 0.367 -2.135", "H 1.841 0.692 -3.653", "H 1.858 0.097 0.052", "H 0.796 1.096 -0.433"], "saddle 2": ["Ge -2.682 -1.708 0.710", "Si -2.407 0.660 0.577", "Ge 1.326 -1.961 0.103", "O -0.828 1.100 0.172", "O 0.027 0.602 1.257", "O 0.338 0.610 -2.301", "O 2.146 2.258 1.125", "O 2.742 1.926 -1.595", "H -4.189 -2.043 0.784", "H -1.998 -2.296 1.958", "H -2.096 -2.391 -0.541", "H -3.195 1.237 -0.542", "H -2.786 1.322 1.851", "H 0.898 -3.379 0.631", "H 1.123 -2.173 -1.448", "H 2.894 -2.083 0.190", "H 0.550 -0.472 0.795", "H 0.558 -0.336 -2.289", "H -0.096 0.759 -1.431", "H 1.834 3.151 1.333", "H 1.341 1.675 1.208", "H 1.934 1.465 -1.909", "H 2.566 2.078 -0.638"], "the products' complex": ["Ge -0.928 -0.267 -1.355", "Si 0.746 -1.000 0.219", "Ge 0.123 2.957 1.237", "O -0.533 -1.794 1.346", "O -1.316 -2.808 0.657", "O 2.117 -0.255 -0.672", "O -2.321 -0.111 2.495", "O 2.252 -1.031 -3.266", "H -0.606 1.131 -1.952", "H -2.379 -0.171 -0.815", "H -1.014 -1.200 -2.597", "H 0.999 -0.203 1.461", "H 1.318 -2.352 -0.048", "H 1.250 2.636 0.241", "H -0.147 4.473 1.231", "H 0.541 2.515 2.650", "H -0.746 -3.595 0.716", "H 2.119 0.715 -0.632", "H 2.205 -0.734 -2.318", "H -1.155 2.212 0.818", "H -2.177 0.740 2.056", "H -1.673 -0.722 2.056", "H 1.325 -1.135 -3.528"]}, "run_times": ["search by a learned potential (OrbMol-v2) plus a model of solvation, 3 runs (11 to 23 atoms): 15 to 1,179 s each on 16 vCPUs (AMD EPYC, Intel Xeon).", "convergence of saddles, with the descents to their ends, by B3LYP-D4 in C-PCM water, in PySCF, 5 runs (23 atoms): 414 to 879 s each on 8 vCPUs (Intel Xeon).", "relaxation of the lowest candidates by B3LYP-D4 in C-PCM water, in PySCF, 4 runs (23 atoms): 353 to 548 s each on 8 vCPUs (AMD EPYC).", "vibrations by B3LYP-D4 in C-PCM water, in PySCF, 7 runs (23 atoms): 486 to 776 s each on 16 vCPUs (AMD EPYC, Intel Xeon).", "relaxation of the lowest candidates by B3LYP-D4 in C-PCM water, in PySCF, 5 runs (4 to 12 atoms): 19 to 139 s each on 4 vCPUs (AMD EPYC, Intel Xeon).", "vibrations by B3LYP-D4 in C-PCM water, in PySCF, 5 runs (4 to 12 atoms): 13 to 201 s each on 4 vCPUs (AMD EPYC).", "search by a learned potential (OrbMol-v2) plus a model of solvation, 3 runs (4 to 10 atoms): 15 to 237 s each on 4 vCPUs (AMD EPYC).", "def2-TZVPD single points in PySCF, in four functionals in SMD water, and in ωB97M-V also in C-PCM and a vacuum, 12 runs (4 to 23 atoms): 22 to 823 s each on 4 vCPUs (AMD EPYC, Intel Xeon)."]}